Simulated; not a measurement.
{"formula": "KYMgSe3", "space_group": "Cmcm", "property": "relaxed structure and formation energy", "method": {"name": "r²SCAN+rVV10", "program": "dft"}, "notes": ["A learned potential took the relaxation's first steps, and DFT finished it. No distortion of lower symmetry was looked for, except any that an order of spins or orbitals brings, so the crystal may be unstable against one.", "The hull is built from a list of measured and predicted phases of these elements, in the same method. Most of those were relaxed by a learned potential and then loosely by DFT, which in a few left the potential's cell as it was.", "In our tests the cohesive energies of 22 transition metals missed by 0.4 eV per atom on average, and a compound carries its elements' errors in proportion.", "A label such as Se1 counts that element's sites, in the structure's order.", "The formation energy is relative to bcc K, hcp Y (ferromagnetic in r²SCAN+rVV10, unlike the real metal; the moments lower that metal by about 40 meV per Y atom), hcp Mg and trigonal Se.", "Our list of phases has no other structure of this formula, so none was compared.", "The gap in r²SCAN+rVV10 is typically 20 to 30% too narrow, by our tests."], "structure": {"cell": {"a": 4.199, "b": 14.478, "c": 11.082}, "sites": [["K", "4c", 0, 0.2558, 0.25], ["Y", "4a", 0, 0, 0], ["Mg", "4c", 0, 0.537, 0.25], ["Se", "4c", 0, 0.9338, 0.25], ["Se", "8f", 0, 0.3714, 0.5576]], "relaxed_in": "r²SCAN+rVV10", "before_relaxation": {"source": "a calculated one from the Alexandria database", "space_group": "Cmcm", "cell": {"a": 4.235, "b": 15.017, "c": 11.195}, "sites": [["K", "4c", 0, 0.254, 0.25], ["Y", "4a", 0, 0, 0], ["Mg", "4c", 0, 0.5335, 0.25], ["Se", "4c", 0, 0.9329, 0.25], ["Se", "8f", 0, 0.3759, 0.5587]]}}, "values": {"formation_energy_eV_per_atom": -1.797, "energy_above_hull_meV_per_atom": 67, "cohesive_energy_eV_per_atom": 4.33, "band_gap_eV": 2.77, "gap_is_direct": false, "least_direct_gap_eV": 2.87, "density_g_per_cm3": 3.84, "volume_Å3_per_atom": 28.07, "magnetic_order": "none", "dimensions_of_bonding": 3, "is_polar": false, "nearest_neighbours_Å": {"Mg–Se": 2.51, "Y–Se": 2.88, "K–Se": 3.32}, "neighbours": {"K": "8 Se (2 at 3.32, 4 at 3.51 and 2 at 3.80 Å) and 2 Mg at 3.80 Å", "Y": "6 Se (4 at 2.88 and 2 at 2.93 Å) [YSe₆ octahedron, angles 86 to 94°]", "Mg": "4 Se (2 at 2.51 and 2 at 2.58 Å) [MgSe₄ tetrahedron, angles 108 to 116°]", "Se1": "2 Mg at 2.58 Å (109° apart), 2 Y at 2.93 Å and 2 K at 3.32 Å", "Se2": "1 Mg at 2.51 Å, 2 Y at 2.88 Å and 3 K (2 at 3.51 and 1 at 3.80 Å)"}, "shortest_distances_of_other_pairs_Å": {"Y–Mg": 3.52}, "lowest_mixture_of_other_formulas": [{"formula": "KYSe2", "space_group": "R-3m", "share_of_atoms": 0.667, "formation_energy_eV_per_atom": -2.06, "structure_is_by_analogy": true}, {"formula": "MgSe", "space_group": "Fm-3m", "share_of_atoms": 0.333, "formation_energy_eV_per_atom": -1.473, "structure_is_from": "the Materials Project"}], "energy_above_that_mixture_meV_per_atom": 67}, "notes_on_the_results": {"notes": ["Through its 6 Se, Y shares edges with 2 Y and 4 Mg, and corners with 2 Y (Y–Se–Y 142°). Through its 4 Se, Mg shares edges with 4 Y, and corners with 2 Mg (Mg–Se–Mg 109°). That count leaves out K.", "No moments survive from a start with parallel spins.", "The band gap is indirect, from Γ to the zone-boundary point k = (0, 1, 0). The least direct gap lies at the zone-boundary point k = (0, 1, 0). Here k is in the reciprocal axes of the conventional cell."], "on_the_method": {"known_error": "On compounds with a large volume per atom in our tests, it missed measured formation enthalpies by 0.06 eV per atom and volumes by 1.7% on average. Its competing phases and elements may have used any of our builds. Put on one zero, their energies agreed within 0.13 meV per atom in nine of ten, but about one magnetic run in fifty ended in another state."}}, "run_times": {"relaxation_and_ground_state": ["The learned potential PET-MAD, first guess at the structure, which DFT may not use (12 atoms): 10 s on 4 vCPUs (AMD EPYC).", "r²SCAN+rVV10 single point, 2 runs (12 atoms): 25 s (24 k-points, spin-polarised) and 26 s (108 k-points) on 4 vCPUs (Intel Xeon).", "r²SCAN+rVV10 relaxation (12 atoms, 24 k-points, 6 steps): 35 s on 4 vCPUs (Intel Xeon).", "r²SCAN+rVV10 single point with band energies (12 atoms, 24 k-points, bands at 53 k-points): 8 s on 16 vCPUs (Intel Xeon).", "r²SCAN+rVV10 single point with band energies (12 atoms, 24 k-points, bands at 12 k-points): 25 s on 4 vCPUs (Intel Xeon).", "Together these used 10 vCPU-minutes."]}}